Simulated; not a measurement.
{"formula": "LiMn(SO4)(OH)", "space_group": "P2_1/c", "property": "electric field gradients and quadrupole couplings", "method": {"name": "r²SCAN+U (U = 1.7 eV on Mn)", "program": "dft", "known_error": "In our tests on 74 crystals, none a known magnet or with a U, 83 quadrupole couplings lay typically 10% from the measured ones, but small ones can be far off, and in four salts with nearly degenerate d orbitals Fe's Mössbauer splittings were mostly 1.6 to 3 times too large."}, "notes": ["The gradients are for atoms at rest. Vzz is the tensor's principal value of largest size. A coupling is the size of eQVzz/h, for the isotope's tabulated quadrupole moment Q (Stone, IAEA, INDC(NDS)-0833, 2021). A site's number counts its element's sites in the structure's order.", "The gradients are those of the magnetic state, whose order, uneven filling of the orbitals or slight distortion can give a site a gradient or an asymmetry that the structure's symmetry forbids. Where it makes a site's atoms differ, the largest is given. An NQR line leaves out the hyperfine field of that order, which would split it.", "Our tests had no ²H. Where water or a CH₃, NH₃ or NH₄ group turns, a measured coupling is an average, and can be far smaller.", "The remaining notes are on the crystal's structure and ground state.", "In our tests on oxides of divalent Mn or Ni, the gap in r²SCAN with a U was mostly too narrow, by up to 1.8 eV.", "r²SCAN+U can choose the wrong magnetic order, or give one to a crystal that really has none."], "caution": "Some of these results are doubtful; see the notes after them.", "values": {"sites": {"Li": {"Vzz_1e21_V_per_m2": -0.077, "asymmetry": 0.4, "isotope": "7Li", "quadrupole_coupling_size_MHz": 0.074, "highest_NQR_line_MHz": 0.038}, "Mn": {"Vzz_1e21_V_per_m2": -5.03, "asymmetry": 0.91, "Vzz_axis": "towards a neighbouring O", "isotope": "55Mn", "quadrupole_coupling_size_MHz": 40.1, "highest_NQR_line_MHz": 10.8}, "H": {"Vzz_1e21_V_per_m2": 3.82, "asymmetry": 0.01, "isotope": "2H", "quadrupole_coupling_size_MHz": 0.264, "highest_NQR_line_MHz": 0.199}, "S": {"Vzz_1e21_V_per_m2": 1.0, "asymmetry": 0.83, "isotope": "33S", "quadrupole_coupling_size_MHz": 1.67, "highest_NQR_line_MHz": 0.925}, "O1": {"Vzz_1e21_V_per_m2": 13.7, "asymmetry": 0.12, "isotope": "17O", "quadrupole_coupling_size_MHz": 8.49, "highest_NQR_line_MHz": 2.54}, "O2": {"Vzz_1e21_V_per_m2": 13.7, "asymmetry": 0.09, "isotope": "17O", "quadrupole_coupling_size_MHz": 8.45, "highest_NQR_line_MHz": 2.53}, "O3": {"Vzz_1e21_V_per_m2": 14.0, "asymmetry": 0.18, "isotope": "17O", "quadrupole_coupling_size_MHz": 8.68, "highest_NQR_line_MHz": 2.59}, "O4": {"Vzz_1e21_V_per_m2": 14.1, "asymmetry": 0.25, "isotope": "17O", "quadrupole_coupling_size_MHz": 8.72, "highest_NQR_line_MHz": 2.58}, "O5": {"Vzz_1e21_V_per_m2": 10.0, "asymmetry": 0.15, "isotope": "17O", "quadrupole_coupling_size_MHz": 6.21, "highest_NQR_line_MHz": 1.86}}}, "structure": {"cell": {"a": 9.669, "b": 5.541, "c": 7.576, "beta": 109.87}, "sites": [["Li", "4e", 0.078, 0.0644, 0.3154], ["Mn", "4e", 0.4392, 0.2327, 0.371], ["H", "4e", 0.3249, 0.5039, 0.0927], ["S", "4e", 0.2055, 0.5643, 0.5094], ["O", "4e", 0.0961, 0.0831, 0.8662], ["O", "4e", 0.1522, 0.6866, 0.0057], ["O", "4e", 0.2324, 0.0429, 0.1979], ["O", "4e", 0.3471, 0.5627, 0.4703], ["O", "4e", 0.4218, 0.0691, 0.6241]], "relaxed_in": "r²SCAN+U (U = 1.7 eV on Mn)", "starting_structure": "a measured one from the Crystallography Open Database"}, "ground_state": {"method": "r²SCAN+U", "program": "dft", "energy_above_hull_meV_per_atom": 0, "magnetic_order": "antiferromagnetic"}, "notes_on_the_results": {"notes": ["By Löwdin's projections, Mn's d orbitals hold 5.21 electrons, and dxy + dx²−y² − (dxz + dyz)/2 − dz² is −0.03, with z along the axis of Vzz. These counts move charge from anions to cations, so they compare only between sites with like neighbours, and to about 0.03 electron. A positive imbalance makes Vzz more positive, but uneven p orbitals, which aren't counted, often outweigh it.", "Where the asymmetry is near 1, Vzz's sign and axis say little."]}, "run_times": {"this_property": ["r²SCAN+U single point with electric field gradients (36 atoms, 100 k-points, spin-polarised): 60 s on 16 vCPUs (AMD EPYC).", "r²SCAN+U single point (36 atoms, 100 k-points, spin-polarised): 1.7 min on 16 vCPUs (AMD EPYC).", "Together these used 43 vCPU-minutes."]}}